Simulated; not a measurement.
{"formula": "VRh4Zn2Ga", "space_group": "P4/mmm", "property": "relaxed structure and formation energy", "method": {"name": "r²SCAN", "program": "dft", "known_error": "On alloys and other crystals with few anions or none in our tests, it missed measured formation enthalpies by 0.05 eV per atom and volumes by 1.5% on average. Its competing phases and elements may have used one too. Put on one zero, their energies agreed within 0.13 meV per atom in nine of ten, but about one magnetic run in fifty ended in another state."}, "notes": ["A learned potential took the relaxation's first steps, and DFT finished it. No distortion of lower symmetry was looked for, except any that an order of spins or orbitals brings, so the crystal may be unstable against one.", "The hull is built from a list of measured and predicted phases of these elements, in the same method. Most of those were relaxed by a learned potential and then loosely by DFT, which in a few left the potential's cell as it was.", "In our tests the cohesive energies of 22 transition metals missed by 0.4 eV per atom on average, and a compound carries its elements' errors in proportion.", "The states at the Fermi level are averaged over about 0.1 eV.", "A label such as Zn1 counts that element's sites, in the structure's order.", "The formation energy is relative to bcc V, fcc Rh, hcp Zn and α-Ga.", "Our list of phases has no other structure of this formula, so none was compared."], "structure": {"cell": {"a": 4.197, "c": 6.053}, "sites": [["V", "1a", 0, 0, 0], ["Rh", "4i", 0, 0.5, 0.2491], ["Zn", "1b", 0, 0, 0.5], ["Zn", "1c", 0.5, 0.5, 0], ["Ga", "1d", 0.5, 0.5, 0.5]], "relaxed_in": "r²SCAN", "before_relaxation": {"source": "a calculated one from the Open Quantum Materials Database", "space_group": "P4/mmm", "cell": {"a": 4.231, "c": 6.124}, "sites": [["V", "1a", 0, 0, 0], ["Rh", "4i", 0, 0.5, 0.2482], ["Zn", "1b", 0, 0, 0.5], ["Zn", "1c", 0.5, 0.5, 0], ["Ga", "1d", 0.5, 0.5, 0.5]]}}, "values": {"formation_energy_eV_per_atom": -0.607, "energy_above_hull_meV_per_atom": 0, "cohesive_energy_eV_per_atom": 4.63, "band_gap_eV": 0.0, "states_at_fermi_level_per_eV_per_atom": 0.31, "unenhanced_sommerfeld_coefficient_mJ_per_K2_per_mol_of_atoms": 0.73, "density_g_per_cm3": 10.33, "volume_Å3_per_atom": 13.33, "magnetic_order": "none", "dimensions_of_bonding": 3, "is_polar": false, "nearest_neighbours_Å": {"Rh–Zn": 2.58, "V–Rh": 2.58, "Rh–Ga": 2.59}, "neighbours": {"V": "8 Rh at 2.58 Å and 6 Zn (4 at 2.97 and 2 at 3.03 Å)", "Rh": "2 V at 2.58 Å, 4 Zn (2 at 2.58 and 2 at 2.59 Å), 2 Ga at 2.59 Å and 6 Rh (4 at 2.97, 1 at 3.02 and 1 at 3.04 Å)", "Zn1": "8 Rh at 2.59 Å, 4 Ga at 2.97 Å and 2 V at 3.03 Å", "Zn2": "8 Rh at 2.58 Å, 4 V at 2.97 Å and 2 Ga at 3.03 Å", "Ga": "8 Rh at 2.59 Å and 6 Zn (4 at 2.97 and 2 at 3.03 Å)"}, "lowest_mixture_of_other_formulas": [{"formula": "VRh3Zn2", "space_group": "Cmmm", "share_of_atoms": 0.6, "formation_energy_eV_per_atom": -0.531, "structure_is_by_analogy": true}, {"formula": "Rh3ZnGa2", "space_group": "P-3m1", "share_of_atoms": 0.3, "formation_energy_eV_per_atom": -0.719, "structure_is_by_analogy": true}, {"formula": "Rh2VGa", "space_group": "I4/mmm", "share_of_atoms": 0.1, "formation_energy_eV_per_atom": -0.622, "structure_is_from": "OQMD"}], "energy_above_that_mixture_meV_per_atom": -11}, "notes_on_the_results": {"notes": ["The relaxed crystal is itself among the listed phases, one from OQMD.", "No lower state came from starting with parallel or opposed spins."]}, "run_times": {"relaxation_and_ground_state": ["The learned potential PET-OMat, first guess at the structure, which DFT may not use (8 atoms): 10 s on 4 vCPUs (AMD EPYC).", "r²SCAN single point, 12 runs: from 9 s (8 atoms, 400 k-points, light settings) to 34 s (16 atoms, 196 k-points, spin-polarised, light settings) on 4 vCPUs (AMD EPYC), summing to 3.5 min.", "r²SCAN single point, 2 runs (16 atoms, spin-polarised, light settings): 17 s (250 k-points) and 23 s (256 k-points) on 16 vCPUs (AMD EPYC).", "r²SCAN relaxation (8 atoms, 384 k-points, 5 steps): 19 s on 4 vCPUs (AMD EPYC).", "r²SCAN relaxation (8 atoms, 810 k-points, 4 steps): 12 s on 16 vCPUs (AMD EPYC).", "r²SCAN single point with band energies (8 atoms, 392 k-points, bands at 207 k-points): 16 s on 4 vCPUs (AMD EPYC).", "Together these used 31 vCPU-minutes."]}}